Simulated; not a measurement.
{"formula": "LiCa2Si3", "space_group": "Pnnm", "property": "band gap", "method": {"name": "HSE06, without phonons or spin–orbit coupling", "program": "dft", "known_error": "In our tests HSE06 closed several narrow gaps, of up to 0.3 eV, and an optical one of 0.75 eV. A zero can also be false where the real crystal has a lower symmetry."}, "caution": "The crystal's structure or ground state is in some doubt; see the notes after the results.", "structure": {"cell": {"a": 10.496, "b": 11.23, "c": 4.378}, "sites": [["Li", "4g", 0.1398, 0.2186, 0], ["Ca", "4g", 0.178, 0.9265, 0], ["Ca", "4g", 0.4495, 0.1507, 0], ["Si", "4g", 0.1081, 0.4609, 0], ["Si", "4g", 0.2446, 0.6329, 0], ["Si", "4g", 0.4651, 0.5985, 0]], "relaxed_in": "r²SCAN", "starting_structure": "a measured one from the Crystallography Open Database"}, "values": {"band_gap_eV": 0.0}, "ground_state": {"method": "r²SCAN", "program": "dft", "energy_above_hull_meV_per_atom": 0, "band_gap_eV": 0.0, "magnetic_order": "none"}, "notes_on_the_results": {"notes": ["The remaining notes are on the crystal's structure and ground state.", "Learned potentials relaxed some other structures of this formula and put them higher, and DFT didn't calculate them, so one may still be lower."]}, "run_times": {"this_property": ["HSE06 single point with band energies (24 atoms, 32 k-points, bands at 5 k-points): 2.8 min on 32 vCPUs (AMD EPYC)."]}}